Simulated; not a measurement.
{"formula": "Zr2MnAg", "space_group": "P4/mmm", "property": "optical response and colour of a metal", "method": {"name": "r²SCAN", "program": "dft", "known_error": "In our tests on 21 metals, its reflectance near 633 nm missed the measured one by 4 percentage points in the median, but by 19 to 28 in copper, TiN and AuAl₂, and in an earlier test by 38 in VN."}, "notes": ["The spectrum is that of independent particles, without local fields or spin–orbit coupling. The free electrons' damping isn't calculated, but taken as 0.1 eV. The transitions between bands are smeared by 0.1 eV, and their lifetimes, which would smooth peaks and dips, are left out.", "A reflectance is a flat surface's at normal incidence, and the colour is that of its mirror reflection in daylight. They and ε are means over polarisations. The film is free-standing and has that mean ε, and the sunlight is AM1.5G. The sphere is far smaller than the wavelength, and a value for a range is a mean over photon energy.", "r²SCAN puts the filled d bands of Ag too high, so any transitions from them begin too low, in a true metal by some tenths of an eV. These are the figures of the magnetic order that is given, and can change much with that order. The plasma energy and colour can be far off if the moments are false.", "The lowest plasmon is taken as the first energy at which ε₁ rises through zero with an ε₂ under 2, or under 5 if that zero is sharp. The strongest peak of energy loss can lie far higher. Over 8 eV ε₁ often grazes zero, so the plasmon can be many eV wide, and another zero could have counted. Its energy hasn't been tested against measurement.", "The remaining notes are on the crystal's structure and ground state.", "r²SCAN can give a metal moments that are too large, or that the real one lacks, and can choose the wrong order."], "values": {"unscreened_plasma_energy_of_free_electrons_eV": 4.95, "polarisation_of_plasmon_and_onset": "none, as they are those of the mean ε", "lowest_plasmon_eV": 13.77, "interband_onset_eV": null, "reflectance_percent": {"450 nm": 50, "550 nm": 58, "633 nm": 64, "650 nm": 63}, "permittivity_at_633_nm": {"ε1": -8.1, "ε2": 25}, "interband_ε2": {"0.5 eV": 33, "0.75 eV": 29, "1 eV": 25, "1.25 eV": 25, "1.5 eV": 29, "2 eV": 23, "3 eV": 12, "5 eV": 6.5}, "plasmonic_quality_−ε1/ε2_at_633_nm": 0.33, "colour_CIELAB": {"L*": 81, "a*": 3, "b*": 8, "C*": 9}, "sunlight_absorbed_by_an_opaque_piece_percent": 40, "daylight_through_a_10_nm_film_percent": 26, "width_of_hyperbolic_range_eV": 0.0, "absorption_of_a_small_sphere_in_water_um2_per_um3": {"400 to 700 nm": 18, "700 to 1350 nm": 5.2}, "mean_interband_ε2_from_800_to_2500_nm": 28}, "structure": {"cell": {"a": 3.084, "c": 8.142}, "sites": [["Zr", "2g", 0, 0, 0.2365], ["Mn", "1c", 0.5, 0.5, 0], ["Ag", "1d", 0.5, 0.5, 0.5]], "relaxed_in": "r²SCAN", "starting_structure": "a calculated one from the Alexandria database"}, "ground_state": {"method": "r²SCAN", "program": "dft", "energy_above_hull_meV_per_atom": 69, "magnetic_order": "ferrimagnetic"}, "notes_on_the_results": {"notes": ["The free electrons' plasma energy is 4.95 eV (5.0 across c and 4.9 along c). The mean ε₁ first rises through zero at 1.17 eV, but with an ε₂ of 26 that is too damped to count as a plasmon. The lowest zero that is sharp, or has little loss, is the plasmon at 13.77 eV.", "The mean ε₂ of the transitions between bands is already over 1 at 0.3 eV, the lowest energy that is looked at, so no onset is given. A clear window, in which it stays under 1 just above the plasmon, is looked for only where the plasmon lies under 5 eV.", "At 633 nm, depending on the polarisation, it reflects 66% across c and 60% along c, a contrast of 6 points.", "The absorption of a small sphere of it in water has no strong, clear peak between 0.5 and 5 eV, but rises to 75 μm² per μm³ by 5 eV. The sphere's plasmon needs ε₁ near −3.5 and a small ε₂.", "From 4.72 eV to 5.44 eV, ε₁ is negative for one polarisation and positive for another, and that is the widest of several such stretches. But to count as hyperbolic it has to be larger in size than ε₂ in both, and no such range is 0.05 eV wide. Within that stretch it comes nearest at 5.24 eV, where ε is −1.8 + 6.2i across c and 0.54 + 6.5i along c."]}, "run_times": {"this_property": ["r²SCAN single point with independent-particle optics (4 atoms, 2,704 k-points, 676-point k-mesh for the optics, 71 bands, k·p interpolation between the k-points, spin-polarised): 1.7 min on 4 vCPUs (AMD EPYC)."]}}